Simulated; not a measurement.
{"formula": "Al17O21N3", "space_group": "P1", "property": "large polarons", "method": {"name": "r²SCAN, by Fröhlich's model and Feynman's solution of it, from the band masses, the Born charges and the vibrations at Γ", "program": "dft", "known_error": "In our tests on six simple semiconductors and halides, the electrons' coupling lay within 20% of the value that follows from measurements in five (listed by Devreese, arXiv:cond-mat/0004497) and was half of it in CuCl (whose measured phonon we took from memory), and holes, edges of d or f bands and compounds of Pb, Bi or Po weren't tested."}, "notes": ["Masses are in electron masses, at the polar phonons' energy from each band edge, and α is the Fröhlich coupling. The model leaves out short-range forces, which can trap a carrier whatever its α.", "Here k is in the reciprocal vectors of the cell that is given.", "The remaining notes are on the crystal's structure and ground state.", "The gap in r²SCAN is typically 20 to 30% too narrow, by our tests."], "structure": {"cell": {"a": 5.656, "b": 7.923, "c": 9.643, "alpha": 66.24, "beta": 73, "gamma": 89.6}, "sites": [["Al", "1a", 0, 0, 0], ["Al", "1a", 0.0035, 0.9971, 0.5058], ["Al", "1a", 0.0824, 0.7012, 0.8335], ["Al", "1a", 0.1705, 0.1707, 0.6706], ["Al", "1a", 0.1809, 0.6571, 0.1637], ["Al", "1a", 0.2632, 0.6252, 0.5082], ["Al", "1a", 0.3358, 0.3366, 0.8489], ["Al", "1a", 0.3517, 0.3309, 0.3306], ["Al", "1a", 0.419, 0.0327, 0.1677], ["Al", "1a", 0.5026, 0.9963, 0.5072], ["Al", "1a", 0.5951, 0.9652, 0.8413], ["Al", "1a", 0.6521, 0.6619, 0.6833], ["Al", "1a", 0.6692, 0.6589, 0.1627], ["Al", "1a", 0.744, 0.3687, 0.505], ["Al", "1a", 0.8243, 0.3295, 0.8465], ["Al", "1a", 0.8287, 0.8228, 0.3447], ["Al", "1a", 0.9233, 0.294, 0.1779], ["O", "1a", 0.0096, 0.2475, 0.0021], ["O", "1a", 0.0145, 0.2391, 0.5029], ["O", "1a", 0.1456, 0.904, 0.1723], ["O", "1a", 0.1682, 0.4164, 0.1891], ["O", "1a", 0.1678, 0.4046, 0.6833], ["O", "1a", 0.1694, 0.9242, 0.6612], ["O", "1a", 0.3206, 0.089, 0.843], ["O", "1a", 0.3272, 0.0814, 0.3427], ["O", "1a", 0.338, 0.5754, 0.8327], ["O", "1a", 0.3429, 0.5828, 0.3256], ["O", "1a", 0.4944, 0.7577, 0.0202], ["O", "1a", 0.504, 0.2407, 0.9958], ["O", "1a", 0.6619, 0.4175, 0.6837], ["O", "1a", 0.6679, 0.4205, 0.1813], ["O", "1a", 0.6804, 0.9111, 0.6662], ["O", "1a", 0.6897, 0.9046, 0.1726], ["O", "1a", 0.8415, 0.0676, 0.3468], ["O", "1a", 0.8399, 0.5764, 0.8219], ["O", "1a", 0.8477, 0.5951, 0.326], ["O", "1a", 0.9982, 0.7589, 0.5003], ["O", "1a", 1.0001, 0.7455, 0.0138], ["N", "1a", 0.4823, 0.2355, 0.5063], ["N", "1a", 0.5239, 0.7585, 0.506], ["N", "1a", 0.8615, 0.0944, 0.8359]], "relaxed_in": "r²SCAN", "starting_structure": "a calculated one from the Materials Project"}, "values": {"electron_frohlich_coupling": 1.5, "electron_polaron_binding_meV": 157, "electron_polaron_mass_m_e": 0.52, "hole_frohlich_coupling": 7.11, "hole_polaron_binding_meV": null, "hole_polaron_mass_m_e": null, "mean_longitudinal_polar_phonon_meV": 102}, "ground_state": {"method": "r²SCAN", "program": "dft", "energy_above_hull_meV_per_atom": 52, "magnetic_order": "none"}, "notes_on_the_results": {"notes": ["ε∞ is 3.18 and ε₀ is 9.17, and 1/ε∞ − 1/ε₀, as a mean over directions, is 0.206. The longitudinal polar modes that screen most lie between 73 and 120 meV.", "Electrons, at Γ: the conductivity mass is 0.40, and α uses ⟨√m⟩² = 0.40. Summed over the polar modes, α is 1.50, and with a mean phonon of 102 meV the length √(ħ/2mω) is 9.7 Å. The polaron is bound by 157 meV, and its mass is 0.52.", "Holes, at a point near k = (0.06, 0.33, −0.21): the conductivity mass is 6.8, and α uses ⟨√m⟩² = 8.9. Summed over the polar modes, α is 7.11, and with a mean phonon of 102 meV the length √(ħ/2mω) is 2.0 Å. The polaron is bound by 847 meV, and its mass is 150. By direction and band, the masses run from about 5.2 to 17 or more, so one mass stands for them only roughly. The polaron's binding and mass count as no value, since so strongly coupled a carrier may well trap itself and hop, which a large polaron's model doesn't describe. At Γ the valence bands are within 0.02 eV of this edge, which a parabola with that conductivity mass wouldn't be, so the holes' values are rough."]}, "run_times": {"this_property": ["r²SCAN DFPT Γ-point phonons, permittivity and Born charges with their ground state (41 atoms, 36 k-points, further k-points of its own for the field's response): 2.4 min on 16 vCPUs (AMD EPYC).", "r²SCAN single point with band energies, 5 runs (41 atoms, 36 k-points): from 13 s (bands at 1 k-point) to 92 s (bands at 393 k-points) on 16 vCPUs (AMD EPYC), summing to 3.1 min.", "Together these used 87 vCPU-minutes."]}}